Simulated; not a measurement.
{"film": "amorphous InGaZnO₄ (cooled at 3 K/ps)", "defect": "one added H", "method": "Plane-wave PAW DFT in VASP 6.6.1, with the potentials In_d, Ga_d_GW, Zn, O and H, at 450 eV, in a periodic amorphous cell of about 72 metal atoms, made self-consistent at the one k-point (¼, ¼, ¼). Each run begins with a rough one in PBEsol, which in a charged cell gives a BRMIX warning, as it starts from neutral atoms. Every run is a single point at a structure that r²SCAN relaxed in our DFT code, in a cell that a learned potential had quenched. A defect's structure is a minimum from a search about one site. It needn't be the lowest there, nor its charge the stable one. The cell has one defect for about 100 O, and a uniform background cancels any charge. Its O are matched to the perfect film's by the least movement, which also names any vacant site, and a distance from the defect is from the nearest of that site and its H. r²SCAN and LAK are meta-GGAs, and HSE06 is a screened hybrid. A shift is a core electron's binding energy, as XPS sees it, less its element's mean in the perfect cell. An initial-state shift has no hole, and is that of the depth of r²SCAN's 1s level, for the metals too. A shift with the hole comes from the cost in total energy of taking an electron from one atom's O 1s, In 3d, Ga 2p or Zn 2p shell and out of the cell, while the valence electrons relax, without spin, and the atoms and the other core electrons are held. That cost less the 1s level's depth is set against its mean over eight O, or two atoms of that metal, drawn at random from the perfect cell, and the difference is added to the initial-state shift. A defect's cell is aligned with the perfect one on the levels of the half of the atoms that lie furthest from the defect. The atoms described are any hydroxyl's O, the nearest metal to any H on metal and, where electrons are trapped, the nearby metal or pair of metals whose spheres gain most s electrons in r²SCAN. Beside an H, those must also match the metals that hold the electrons in our DFT code. If that leaves no O or no metal, the most changed one is added, which is that within 4 Å whose 1s level the defect moves most, up or down. In, Ga and Zn count as bonded to O within 2.65, 2.35 and 2.5 Å, and to H within 2.45, 2.2 and 2.25, and H to O within 1.3.", "film's_making": "The film is modelled by 8 cubic, periodic and stoichiometric cells of 168 atoms, with no surface and no hydrogen of their own. A learned potential cooled each from a melt, at 3 K/ps from 1,900 to 700 K, at no pressure. r²SCAN relaxed the cells to zero pressure, though a cube keeps a shear stress of about 1 GPa, and aged them: it put a vacancy (neutral, and +2) or a proton at each O, or a hydride beside each metal atom, relaxed, undid that and relaxed again, and kept any form that was over 0.04 eV lower with no O–O or metal–metal bond. A wider search can still find lower ones. A sputtered or ALD film isn't made so, and its structure may differ.", "known_errors": "An initial-state shift can have the wrong sign beside a defect: in our first 450 or so defects, r²SCAN's hole added 0.4 to 1.0 eV at a hydroxyl, and took 0.3 to 1.0 eV from a metal with trapped electrons, 0.2 ± 0.1 from a hydride's metal and 0.1 ± 0.2 from an O beside a vacancy. Beside a charged defect that was alone, with no free carriers, the shifts would be roughly 0.2 eV higher for each positive charge and lower for each negative one, which can be 100% of them, and that isn't added. The few drawn atoms leave the zero of the shifts with a hole unsure by about 0.04 eV, or 8% of a shift of 0.5 eV. In five defects' cells, a cutoff of 600 eV or four k-points moved r²SCAN's shifts by at most 0.01 eV, or 2% of their mean size. Between gases, such shifts were within about 5% of those of PySCF with all electrons, though each metal had only two or three gases. No larger cell was tried, and no second code has repeated a film.", "lab_check": "Against hydroxyls' measured O 1s shifts in eight crystalline hydroxides and oxyhydroxides, r²SCAN's were 14% (0.16 eV) off on average, mostly too small, which passes our bar of 25%. LAK's and HSE06's were 12% off. In amorphous InGaZnO₄, ZnGa₂O₄ and ZnAl₂O₄, seven separations of O 1s from a metal's line, less the same in that metal's own oxide, were 92% (0.23 eV) off in r²SCAN, which misses that bar, though the sources themselves scatter by 0.1 to 0.3 eV. The shifts of metal–metal bonds in GaSe and InSe had the right sign and were 33% too small, but are too few for a test. No shift at a vacancy or a hydride was checked.", "series": "XPS shifts: added H atoms in amorphous InGaZnO₄ (cooled at 3 K/ps)", "cell": {"name": "cell 4, site 151", "atoms_with_no_defect": "In24 Ga24 Zn24 O96", "side_Å": 12.76, "film's_density_g/cm³": 5.88}, "charge": "+1", "hydrogen_is": "a hydroxyl", "atoms_within_4_Å_of_the_defect_or_described_below,_by_their_numbers_in_this_cell,_xyz_in_Å": "H 168: 0.00 0.00 0.00; O 106: -0.64 0.75 0.28; O 111: 0.55 -1.29 -0.51; Ga 26: 0.12 -2.26 0.96; Ga 41: -0.54 -1.56 -1.96; In 1: -0.48 2.10 -1.47; In 5: -2.68 0.02 0.00; In 23: -0.39 0.86 2.52; O 164: -0.05 0.03 -2.75; O 102: -0.26 -1.33 2.48; Zn 48: 1.87 0.19 -2.20; O 121: 1.54 1.99 -1.67; O 133: 1.54 1.43 2.35; O 80: -2.37 -1.43 -1.75; O 81: -2.47 0.25 2.21; O 94: -2.49 1.73 -1.48; O 76: -1.07 -3.49 0.18; O 143: 3.30 -0.83 -1.58; O 153: -0.41 3.86 -0.13; O 140: -3.30 -1.99 0.94; O 96: 1.41 -3.39 1.56", "atoms": [{"line": "O 1s of atom 106", "is": "a hydroxyl's O", "neighbours_(and_how_many_O_each_metal_has)": "In at 2.19 Å (6 O), In at 2.21 Å (6 O), In at 2.26 Å (6 O); H at 1.021 Å", "from_the_defect_Å": 1.02, "in_the_perfect_film": "In at 2.06 Å (6 O), In at 2.09 Å (5 O), In at 2.13 Å (6 O)", "moved_from_there_Å": 0.19, "initial-state_shift_in_r²SCAN_eV": 0.39, "of_which_the_change_from_the_perfect_film_eV": 1.1, "shift_with_the_hole_eV": {"r²SCAN": 0.74, "LAK": 0.85, "HSE06": 0.75}}, {"line": "In 3d of atom 5", "is": "the most changed metal within 4 Å", "neighbours": "O at 2.03, 2.19, 2.24, 2.26, 2.29 and 2.30 Å; nearest metal Zn at 3.21 Å", "from_the_defect_Å": 2.68, "in_the_perfect_film": "O at 2.03, 2.06, 2.29, 2.31, 2.32 and 2.34 Å; nearest metal Zn at 3.20 Å", "moved_from_there_Å": 0.04, "initial-state_shift_in_r²SCAN_eV": 0.28, "of_which_the_change_from_the_perfect_film_eV": 0.3, "shift_with_the_hole_eV": {"r²SCAN": 0.26, "LAK": 0.28, "HSE06": 0.27}}], "other_atoms_within_4_Å": {"columns": "the atom (and its neighbours), its distance from the defect in Å, its initial-state shift in r²SCAN, and the change in that from the perfect film, in eV", "rows": ["O 111 (Ga2, was Ga2Zn) 1.49 -0.19 0.01", "Ga 26 (4 O) 2.46 -0.08 0.00", "Ga 41 (4 O) 2.57 0.17 0.00", "In 1 (6 O) 2.60 -0.23 0.26", "In 23 (6 O, was 5 O) 2.69 -0.01 0.23", "O 164 (InGa2Zn) 2.75 0.26 0.27", "O 102 (In2Ga) 2.83 0.09 0.03", "Zn 48 (4 O) 2.89 -0.25 0.12", "O 121 (In2Zn) 3.02 -0.50 0.15", "O 133 (In2Zn) 3.16 -0.49 -0.03", "O 80 (In2GaZn) 3.27 0.54 0.06", "O 81 (In4) 3.32 0.04 0.16", "O 94 (In3) 3.37 -0.48 0.23", "O 76 (InGaZn2) 3.65 0.25 0.05", "O 143 (GaZn2) 3.75 -0.22 0.06", "O 153 (In3Ga) 3.88 0.28 0.07", "O 140 (In2GaZn) 3.96 -0.10 0.07", "O 96 (Ga3) 3.99 0.41 0.07"]}, "initial-state_shifts_in_r²SCAN_of_the_cell's_95_O_other_than_a_hydroxyl's": {"mean_change_from_the_perfect_film_of_the_13_within_4_Å_eV": 0.09, "greatest_eV": {"here": 0.95, "at_the_same_sites_in_the_perfect_film": 0.93}, "number_over_+0.8_eV": {"here": 1, "at_the_same_sites_in_the_perfect_film": 2}}, "rough_addition_to_the_shifts_beside_the_defect_if_it_were_alone,_with_no_background_or_free_carriers,_as_a_point_charge_in_the_film's_calculated_static_permittivity_eV": 0.2, "mean_seconds_for_one_hole_on_16_vCPUs,_with_the_last_two_starting_from_r²SCAN's_orbitals": {"the start in PBEsol": 239, "r²SCAN": 388, "LAK": 464, "HSE06": 2456}, "run_times": ["r²SCAN ground state, with core levels and field gradients, in VASP, 2 runs (168 to 169 atoms): 791 to 926 s each on 16 vCPUs (AMD EPYC).", "single points with a core hole in r²SCAN, then LAK, then HSE06, in VASP, 2 runs (169 atoms): 3,379 to 3,718 s each on 16 vCPUs (AMD EPYC, Intel Xeon).", "LAK ground state, with core levels and field gradients, in VASP (169 atoms): 705 s on 16 vCPUs (Intel Xeon).", "HSE06 ground state, with core levels and field gradients, in VASP (169 atoms): 2,412 s on 16 vCPUs (Intel Xeon)."]}